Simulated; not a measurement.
{"material": "amorphous SiO₂/largely crystalline HfO₂ with an oxide layer of Ge", "family": "dipole layers between amorphous silica and largely crystalline hafnia", "design": {"dopant": "Ge", "codopant": null, "share": 50}, "added_cations_1e14_per_cm2": {"Ge": 7.26}, "method": "Learned potentials made this structure. NEP89 quenched the two films, and PET-MAD relaxed them, and then, with every mass set to 25 u, melted the middle of the stack at 5000 K, held it at 3200 K for 4.5 ps, cooled it to 1400 K in 9 ps and then to 100 K, and relaxed it. r²SCAN at 500 eV (PAW, Γ point, dipole correction) then relaxed it for up to 12 steps, towards 0.12 eV/Å. Atoms tagged 0 stayed where the potentials put them, and those tagged 2 moved as one body. The undoped stacks' and crystalline oxides' values were calculated beforehand in the DFT code, with the same PAW files. A threshold shift is the vacuum step of a blank, which is the same stack with a layer of HfO₂, less this stack's.", "check_against_measurements": "This method missed its check: for six elements, differences between mean shifts were 0.32 V off, where 0.25 was allowed and predicting no change gives 0.44. That supports a large change's direction, and not its size. The other quantities are unchecked. No measured shift was compared for Ge.", "limits": "There is no silicon channel, gate metal or fixed charge, and the layer was put at the interface by hand. The potentials have no explicit long-range electrostatics. PET-MAD's energies favour large dipoles more than r²SCAN's do, so it probably exaggerates differences between layers. The slab's free faces can set its gap. The melt's height is fixed by an assumed volume for each oxide, which the added thickness mostly repeats.", "note": "This is one small glass. Its step scatters from glass to glass by 0.6 to 1.2 V, depending on the layer, so only the mean of many is a prediction. A state's shares are as the DFT code divides it among the atoms, and another division would give other shares.", "zero_of_the_shifts": "The blank only adds HfO₂ to HfO₂, which should shift nothing, yet its vacuum step lies 0.26 ± 0.05 V from that of the stack with no layer, for an unknown cause. So the zero of these shifts is unsure by about that much, and those from the blank were mostly more negative than the measured ones.", "threshold_shift_of_all_cells_V": {"mean": 0.011, "standard_error": 0.078, "cells": 122, "mean_from_the_stack_with_no_layer": 0.277}, "r2SCAN": {"vacuum_step_hafnia_less_silica_eV": -0.274, "slab_gap_eV": 4.044, "highest_filled_state_shares": {"Si": 0.0, "O": 0.95, "Hf": 0.05, "Ge": 0.01}, "lowest_empty_state_shares": {"Si": 0.03, "O": 0.58, "Hf": 0.19, "Ge": 0.2}, "threshold_shift_V": -0.123, "largest_force_left_eV_per_angstrom": 0.108, "dopants": {"Ge": {"effective_coordination_number": 4.31, "oxygen_bond_angstrom": 1.79, "share_of_its_oxygens_on_Si": 0.33, "share_of_its_oxygens_on_Hf": 0.67}}, "Si_O_Si_bridges": 38, "oxygens_on_one_Si": 20, "O_O_bonds": 0}, "structure_from_the_learned_potentials": {"cell_angstrom": [10.5, 10.5, 30.0], "elements": "Si O O Si Si Si Si O O Si Si O Si O O O O O O Si O O Si O O O O Si O Si O Si O O O O O O Si O O O Si O Si O Si Si O Si O Si Si O O Si O O O O O O O Si O Si O O O O O O O O O O Hf O O O O O O Hf Hf O Hf Hf Hf Hf O Hf O O Hf Hf Hf O O O O O O Hf Hf O O O O O O O Hf O O Hf O O O O O Hf O Hf O O O O O O O Hf O Hf O Hf Hf O O O Hf O Hf Hf Ge O O Ge Ge Ge O O Ge O O Ge O O O Ge O O O O O O O Ge", "tags": "111001111100101010001101100110101000101010111000011100101001101101110101111211211211111112111211211121221121112122111221211122121221121121112211111111111111111111111111", "positions_angstrom": [[7.203, 8.763, 13.322], [3.266, 2.58, 10.327], [3.432, 5.208, 10.222], [3.596, 3.694, 6.543], [5.059, 10.08, 8.363], [4.311, 5.517, 11.547], [1.818, 3.187, 14.232], [6.028, 7.738, 13.852], [4.928, 1.618, 12.147], [0.993, 7.346, 11.591], [6.963, 6.134, 8.13], [6.933, 4.547, 8.421], [0.276, 9.938, 10.931], [4.485, 0.013, 5.152], [3.305, 7.945, 14.757], [4.47, 0.942, 7.666], [1.909, 10.216, 10.906], [0.477, 1.61, 7.81], [4.698, 9.013, 7.215], [1.615, 8.083, 7.002], [6.753, 9.284, 18.475], [10.242, 6.114, 9.219], [4.222, 6.594, 6.496], [9.136, 3.978, 10.047], [8.907, 4.087, 15.167], [10.227, 4.294, 7.152], [6.672, 10.283, 8.529], [4.545, 9.952, 16.832], [4.073, 9.17, 12.245], [5.058, 1.201, 6.149], [5.618, 2.263, 14.497], [3.952, 9.093, 5.751], [10.063, 0.121, 9.667], [4.401, 7.62, 5.215], [2.312, 8.982, 5.792], [0.42, 6.954, 6.929], [0.461, 5.791, 11.55], [8.428, 6.353, 7.428], [3.023, 3.864, 9.376], [5.656, 6.439, 7.238], [10.47, 8.336, 10.808], [4.059, 3.789, 8.09], [3.182, 9.19, 10.875], [0.921, 7.875, 13.163], [7.699, 3.447, 9.394], [4.502, 2.638, 5.699], [7.608, 0.792, 7.63], [0.862, 3.185, 7.627], [8.03, 2.126, 8.502], [7.095, 7.023, 10.932], [8.686, 8.563, 13.974], [9.684, 5.428, 10.556], [9.959, 5.845, 7.668], [2.048, 3.235, 6.527], [3.646, 6.374, 12.738], [10.395, 0.1, 8.063], [6.959, 7.211, 9.345], [1.39, 3.783, 9.054], [3.802, 5.15, 5.894], [4.222, 9.6, 9.688], [8.309, 2.485, 12.923], [8.996, 0.065, 7.201], [5.674, 0.604, 16.456], [3.694, 2.563, 11.869], [0.916, 9.347, 7.802], [7.37, 4.575, 15.327], [6.735, 3.202, 10.646], [2.431, 7.71, 10.849], [6.688, 1.162, 6.314], [8.394, 6.122, 11.272], [2.917, 7.122, 7.41], [5.751, 6.183, 11.311], [10.28, 5.457, 17.372], [2.444, 6.632, 17.426], [0.54, 10.296, 17.903], [6.817, 0.215, 24.848], [0.303, 3.83, 18.521], [0.461, 10.194, 15.03], [8.746, 5.992, 23.208], [1.439, 3.471, 20.258], [2.762, 2.484, 15.401], [10.011, 3.951, 22.466], [6.598, 4.619, 13.938], [6.896, 2.619, 18.372], [4.563, 3.402, 16.005], [3.088, 10.316, 16.248], [2.389, 10.333, 19.286], [5.48, 6.81, 17.182], [0.264, 2.339, 21.533], [5.344, 5.792, 23.717], [8.862, 5.264, 20.422], [5.682, 2.199, 21.724], [6.48, 3.666, 20.183], [3.657, 9.383, 23.676], [5.639, 9.908, 20.014], [10.392, 5.918, 21.732], [7.683, 7.57, 22.501], [1.311, 0.588, 20.78], [4.286, 9.996, 18.438], [6.61, 3.559, 16.413], [6.729, 4.793, 24.691], [0.629, 7.565, 15.88], [0.449, 7.493, 22.971], [5.577, 9.834, 23.657], [0.623, 7.412, 17.864], [6.771, 8.415, 20.885], [7.49, 2.658, 22.758], [6.403, 5.97, 21.824], [3.779, 10.174, 20.87], [3.533, 7.485, 21.328], [2.068, 2.455, 22.592], [0.824, 6.108, 19.693], [2.821, 0.527, 22.42], [6.142, 7.862, 23.828], [4.637, 7.212, 18.82], [8.21, 8.487, 19.414], [3.869, 2.397, 20.612], [6.462, 0.247, 22.04], [4.702, 4.079, 22.694], [2.165, 3.984, 17.808], [3.59, 6.523, 24.219], [2.976, 4.022, 21.742], [1.804, 4.757, 14.479], [1.406, 0.91, 16.279], [8.625, 9.249, 23.119], [9.969, 0.783, 22.563], [9.388, 10.026, 19.888], [8.981, 2.379, 24.797], [3.636, 4.75, 19.889], [1.917, 5.618, 22.185], [4.537, 1.269, 23.244], [2.189, 6.51, 15.438], [2.517, 1.55, 18.285], [8.259, 0.908, 23.678], [9.047, 7.477, 17.925], [10.272, 9.37, 21.892], [8.383, 4.035, 23.892], [9.782, 2.255, 19.761], [6.151, 1.313, 19.835], [8.446, 3.981, 18.186], [2.54, 7.651, 22.975], [1.535, 9.582, 22.724], [6.407, 3.015, 12.572], [2.934, 6.637, 19.655], [3.227, 3.108, 18.975], [7.223, 8.441, 11.715], [0.053, 2.168, 17.323], [6.615, 0.895, 14.996], [4.328, 7.877, 13.393], [7.142, 5.246, 20.382], [5.19, 8.542, 16.383], [8.307, 1.256, 15.336], [8.532, 5.706, 17.715], [6.635, 10.245, 13.693], [7.43, 5.971, 16.253], [9.155, 2.509, 14.425], [1.766, 8.433, 19.254], [10.208, 10.355, 12.398], [8.11, 1.137, 17.982], [10.341, 9.198, 13.763], [4.478, 5.386, 16.094], [0.416, 2.36, 14.533], [4.494, 4.028, 12.219], [9.292, 7.695, 21.067], [2.368, 2.656, 12.802], [4.758, 2.983, 17.938], [7.026, 6.201, 18.794], [9.732, 0.906, 18.564]]}, "structure_after_r2SCAN": {"cell_angstrom": [10.5, 10.5, 30.0], "elements": "Si O O Si Si Si Si O O Si Si O Si O O O O O O Si O O Si O O O O Si O Si O Si O O O O O O Si O O O Si O Si O Si Si O Si O Si Si O O Si O O O O O O O Si O Si O O O O O O O O O O Hf O O O O O O Hf Hf O Hf Hf Hf Hf O Hf O O Hf Hf Hf O O O O O O Hf Hf O O O O O O O Hf O O Hf O O O O O Hf O Hf O O O O O O O Hf O Hf O Hf Hf O O O Hf O Hf Hf Ge O O Ge Ge Ge O O Ge O O Ge O O O Ge O O O O O O O Ge", "tags": "111001111100101010001101100110101000101010111000011100101001101101110101111211211211111112111211211121221121112122111221211122121221121121112211111111111111111111111111", "positions_angstrom": [[7.245, 8.496, 13.342], [3.258, 2.458, 10.288], [3.472, 5.066, 10.277], [3.596, 3.694, 6.543], [5.059, 10.08, 8.363], [4.381, 5.29, 11.591], [1.926, 2.727, 14.26], [6.091, 7.435, 13.844], [5.004, 1.38, 12.004], [1.072, 7.219, 11.535], [6.963, 6.134, 8.13], [6.933, 4.547, 8.421], [0.341, 9.828, 10.934], [4.485, 0.013, 5.152], [3.407, 7.606, 14.832], [4.47, 0.942, 7.666], [1.979, 10.08, 10.948], [0.477, 1.61, 7.81], [4.698, 9.013, 7.215], [1.615, 8.083, 7.002], [6.92, 8.742, 18.569], [10.243, 6.09, 9.214], [4.222, 6.594, 6.496], [9.173, 3.917, 10.0], [8.997, 3.632, 15.182], [10.227, 4.294, 7.152], [6.672, 10.283, 8.529], [4.7, 9.495, 16.914], [4.127, 8.938, 12.278], [5.058, 1.201, 6.149], [5.623, 1.885, 14.505], [3.952, 9.093, 5.751], [10.138, 0.074, 9.688], [4.401, 7.62, 5.215], [2.312, 8.982, 5.792], [0.42, 6.954, 6.929], [0.528, 5.666, 11.496], [8.428, 6.353, 7.428], [3.028, 3.782, 9.386], [5.656, 6.439, 7.238], [10.553, 8.23, 10.762], [4.059, 3.789, 8.09], [3.256, 9.054, 10.896], [1.004, 7.711, 13.105], [7.702, 3.44, 9.396], [4.502, 2.638, 5.699], [7.608, 0.792, 7.63], [0.862, 3.185, 7.627], [8.03, 2.126, 8.502], [7.109, 6.87, 10.949], [8.746, 8.309, 13.947], [9.728, 5.348, 10.537], [9.959, 5.845, 7.668], [2.048, 3.235, 6.527], [3.692, 6.14, 12.766], [10.395, 0.1, 8.063], [6.941, 7.153, 9.38], [1.39, 3.783, 9.054], [3.802, 5.15, 5.894], [4.266, 9.551, 9.704], [8.336, 2.083, 12.917], [8.996, 0.065, 7.201], [5.789, 0.198, 16.528], [3.754, 2.331, 11.812], [0.916, 9.347, 7.802], [7.465, 4.107, 15.383], [6.791, 3.167, 10.681], [2.512, 7.573, 10.804], [6.688, 1.162, 6.314], [8.441, 6.016, 11.268], [2.917, 7.122, 7.41], [5.81, 5.97, 11.333], [10.418, 4.916, 17.447], [2.553, 6.077, 17.452], [0.695, 9.768, 17.964], [6.967, -0.35, 24.928], [0.466, 3.308, 18.607], [0.549, 9.805, 15.074], [8.897, 5.426, 23.288], [1.568, 2.938, 20.355], [2.839, 1.992, 15.435], [10.161, 3.386, 22.546], [6.685, 4.221, 13.997], [7.028, 2.061, 18.422], [4.624, 2.968, 16.1], [3.226, 9.84, 16.359], [2.548, 9.785, 19.356], [5.674, 6.364, 17.237], [0.413, 1.773, 21.612], [5.495, 5.226, 23.797], [9.025, 4.688, 20.488], [5.836, 1.656, 21.81], [6.623, 3.118, 20.238], [3.808, 8.818, 23.756], [5.805, 9.371, 20.11], [10.545, 5.349, 21.817], [7.834, 7.004, 22.581], [1.475, 0.032, 20.86], [4.464, 9.498, 18.522], [6.696, 3.066, 16.44], [6.88, 4.228, 24.771], [0.782, 7.044, 15.895], [0.6, 6.927, 23.052], [5.727, 9.269, 23.737], [0.765, 6.894, 17.868], [6.918, 7.856, 20.968], [7.641, 2.093, 22.838], [6.564, 5.4, 21.898], [3.932, 9.61, 20.942], [3.658, 6.924, 21.388], [2.219, 1.89, 22.672], [0.98, 5.554, 19.754], [2.972, -0.039, 22.5], [6.293, 7.297, 23.908], [4.754, 6.659, 18.84], [8.362, 7.914, 19.496], [4.016, 1.837, 20.702], [6.613, -0.318, 22.12], [4.853, 3.513, 22.774], [2.334, 3.455, 17.893], [3.741, 5.958, 24.299], [3.12, 3.462, 21.835], [1.997, 4.294, 14.532], [1.548, 0.436, 16.36], [8.776, 8.684, 23.199], [10.12, 0.218, 22.643], [9.536, 9.469, 19.949], [9.132, 1.814, 24.877], [3.781, 4.197, 19.981], [2.068, 5.052, 22.265], [4.688, 0.704, 23.324], [2.383, 6.061, 15.467], [2.65, 1.024, 18.39], [8.41, 0.342, 23.758], [9.184, 6.943, 17.976], [10.425, 8.804, 21.979], [8.534, 3.469, 23.972], [9.936, 1.701, 19.831], [6.322, 0.771, 19.918], [8.553, 3.438, 18.233], [2.691, 7.085, 23.055], [1.686, 9.016, 22.804], [6.475, 2.709, 12.574], [3.06, 6.08, 19.709], [3.385, 2.566, 19.073], [7.226, 8.278, 11.728], [0.201, 1.658, 17.388], [6.669, 0.564, 15.042], [4.381, 7.638, 13.432], [7.299, 4.688, 20.452], [5.361, 8.099, 16.448], [8.381, 0.856, 15.331], [8.675, 5.167, 17.792], [6.627, 9.943, 13.727], [7.567, 5.47, 16.34], [9.239, 2.082, 14.396], [1.944, 7.884, 19.266], [10.254, 10.179, 12.418], [8.262, 0.598, 18.021], [10.39, 8.962, 13.73], [4.617, 4.954, 16.153], [0.493, 1.955, 14.489], [4.536, 3.783, 12.23], [9.438, 7.131, 21.155], [2.483, 2.265, 12.809], [4.894, 2.479, 18.009], [7.183, 5.678, 18.891], [9.875, 0.366, 18.628]]}, "run_times": ["melt and quench of 2 cells with the learned potential PET-MAD, 64 runs (168 atoms): 2,081 to 5,471 s each on 4 vCPUs (AMD EPYC, Intel Xeon).", "r²SCAN relaxation, 127 runs (168 atoms): 105 to 749 s each on 16 vCPUs (AMD EPYC, Intel Xeon).", "HSE06 single point, 4 runs (168 atoms): 431 to 1,491 s each on 16 vCPUs (AMD EPYC, Intel Xeon)."]}